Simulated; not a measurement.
{"formula": "Ba6Zn2Ga", "space_group": "Immm", "property": "magnetic ground state among collinear orders", "method": {"name": "r²SCAN", "program": "dft", "known_error": "On metals with no moment on V to Ni or in an f shell in our tests, it told rightly whether a magnet has a net moment or is an antiferromagnet in 4 of 7, gave moments to 7 of 18 that have no magnetic order, and made weak magnets' moments several times too large. Its competing phases and elements may have used any of our builds. Put on one zero, their energies agreed within 0.13 meV per atom in nine of ten, but about one magnetic run in fifty ended in another state."}, "notes": ["The moments are spins alone, and a site's is that within a sphere whose radius is about 0.4 of its atom's shortest bond.", "A label such as Ba1 counts that element's sites, in the structure's order.", "The polarisation is averaged over about 0.1 eV.", "r²SCAN can give a metal moments that are too large, or that the real one lacks, and can choose the wrong order."], "caution": "Some of these results are doubtful; see the notes after them.", "values": {"magnetic_order": "ferromagnetic", "kind_of_order_is_decided_in_this_method": true, "net_moment_μB_per_formula_unit": 0.6, "magnetisation_T": 0.018, "site_moments_μB": {"Ba1": 0.04, "Zn1": 0.05, "Zn2": -0.29, "Ga1": 0.23, "Ga2": 0.18}, "spin_polarisation_at_fermi_level_percent": 1, "list_of_orders": [{"order": "parallel spins", "energy_meV_per_magnetic_atom": 0}, {"order": "spins opposed in all of the Ga2–Zn2 pairs at 3.91 Å, none of the Ga1–Zn2 pairs at 5.97 Å and all at 7.05 Å (0.3 μB on only half of the Zn)", "energy_meV_per_magnetic_atom": 69}, {"order": "spins opposed in all of the Ga2–Zn2 pairs at 3.91 Å (0.1 μB on Ga)", "energy_meV_per_magnetic_atom": 93}]}, "structure": {"cell": {"a": 11.222, "b": 11.733, "c": 11.882}, "sites": [["Ba", "8l", 0, 0.2543, 0.3241], ["Ba", "8m", 0.261, 0, 0.3319], ["Ba", "8n", 0.1875, 0.1636, 0], ["Zn", "4g", 0, 0.3954, 0], ["Zn", "4i", 0, 0, 0.1713], ["Ga", "2b", 0, 0.5, 0.5], ["Ga", "2c", 0.5, 0.5, 0]], "relaxed_in": "r²SCAN", "starting_structure": "a calculated one from the Alexandria database"}, "ground_state": {"method": "r²SCAN", "program": "dft", "energy_above_hull_meV_per_atom": 50}, "notes_on_the_results": {"notes": ["By their coarse meshes of k-points, the list's energies can be several meV off.", "The crystal lies 50 meV per atom above another structure of this formula, one from Alexandria in space group Fmmm.", "The opposed moments on Zn are too small to count in the order's name, and over 0.5 μB they would make it ferrimagnetic.", "This is the lowest state found from ten collinear starts. The list's distances and energies, per magnetic atom, are from rougher runs with fewer k-points, on the structure relaxed from parallel spins. With the two compared states relaxed and with the full k-points, the best other state (spins opposed in 3/4 of the Ga2–Zn2 pairs at 3.91 Å, half of Ga1–Zn2 at 5.97 Å and all at 7.05 Å) lies 25 meV per magnetic atom higher. The best other state turns over less often than the simplest orders do, as with two layers up and two down, or unevenly, as with one spin in four. Against parallel spins, the lowest of the simplest lies at +66 meV per magnetic atom with the full k-points. The list leaves out further states, from +107 up. The atoms that count as magnetic here are half of the Zn.", "The best other state has relaxed into a structure that differs from the ground state's by shifts of up to 0.19 Å. A start with parallel spins that is relaxed from there reaches no clearly lower form."]}}